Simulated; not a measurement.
{"formula": "HoBi2O4Br", "space_group": "P4/mmm", "property": "band gap", "method": {"name": "HSE06, without phonons or spin–orbit coupling, but for the values that name the coupling", "program": "our DFT code", "known_error": "In our tests on 56 compounds of Tl, Pb or Bi, HSE06 without spin–orbit coupling missed the measured gap by 0.5 eV on average, and was usually too wide."}, "notes": ["Real 4f levels can lie within the gap, and absorb light below it.", "In our tests on 16 gaps under 4 eV, HSE06 with the coupling was 0.2 eV narrower than measured on average, and it can be 1 eV narrower in an ionic crystal.", "The remaining notes are on the crystal's structure and ground state.", "Ho is calculated as trivalent, with its 4f electrons held in the core, so their moment and levels are left out. Its PAW file is pslibrary's, regenerated with an added f projector that was set by agreement with VASP.", "The ground state's values with spin–orbit coupling are our DFT code's without it, plus the changes that VASP finds in r²SCAN, since our DFT code can't add it with our PAW files that hold 4f electrons in the core."], "caution": "The crystal's structure or ground state is in some doubt; see the notes after the results.", "structure": {"cell": {"a": 3.867, "c": 9.248}, "sites": [["Ho", "1a", 0, 0, 0], ["Bi", "2h", 0.5, 0.5, 0.2671], ["O", "4i", 0, 0.5, 0.1473], ["Br", "1b", 0, 0, 0.5]], "relaxed_in": "r²SCAN", "starting_structure": "a measured one from the Crystallography Open Database"}, "values": {"band_gap_eV": 2.32, "gap_type": "indirect", "valence_top_at": "R", "conduction_bottom_at": "Γ", "least_direct_gap_eV": 2.85, "least_direct_gap_at": "Γ", "band_gap_with_spin_orbit_eV": 2.14, "least_direct_gap_with_spin_orbit_eV": 2.69}, "ground_state": {"method": "r²SCAN", "program": "our DFT code", "energy_above_hull_meV_per_atom": 0, "band_gap_eV": 1.84, "band_gap_with_spin_orbit_eV": 1.65, "magnetic_order_without_4f_moments": "none"}, "notes_on_the_results": {"notes": ["The gap with spin–orbit coupling is HSE06's, less the 0.18 eV that the coupling takes from the gap in VASP's r²SCAN on this structure. That is only an estimate, and may be too wide, since VASP's band edges weren't searched for. The least direct gap with it is estimated in the same way. The coupling can't be added in our DFT code, since our PAW files with 4f electrons in the core are only scalar-relativistic.", "The remaining notes are on the crystal's structure and ground state.", "The ground state's band edges weren't searched for again with spin–orbit coupling, so its gap with that may be too wide."]}, "run_times": {"this_property": ["Our DFT code, HSE06 single point with band energies (8 atoms, 72 k-points, bands at 3 k-points): 46 s on 16 vCPUs (AMD EPYC)."]}}